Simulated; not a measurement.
{"formula": "Ba4TiNb3O12", "space_group": "Im-3m", "property": "magnetic ground state among collinear orders", "method": {"name": "r²SCAN+U (U = 1.4 eV on Ti)", "program": "dft", "known_error": "On oxides and halides with a U in our tests, it told rightly whether a magnet has a net moment or is an antiferromagnet in 158 of 184, missed measured ordered moments by 0.3 μB on average, and gave an order to 10 of 11 that really have none. Its competing phases and elements may have used any of our builds. Put on one zero, their energies agreed within 0.13 meV per atom in nine of ten, but about one magnetic run in fifty ended in another state."}, "caution": "Some of these results are doubtful; see the notes after them.", "values": {"magnetic_order": "none", "kind_of_order_is_decided_in_this_method": true, "net_moment_μB_per_formula_unit": 0.0}, "structure": {"cell": {"a": 8.153}, "sites": [["Ba", "8c", 0.25, 0.25, 0.25], ["Ti", "2a", 0, 0, 0], ["Nb", "6b", 0, 0.5, 0.5], ["O", "12d", 0.25, 0, 0.5], ["O", "12e", 0.2494, 0, 0]], "relaxed_in": "r²SCAN+U (U = 1.4 eV on Ti)", "starting_structure": "a calculated one from the Alexandria database"}, "ground_state": {"method": "r²SCAN+U", "program": "dft", "energy_above_hull_meV_per_atom": 2}, "notes_on_the_results": {"notes": ["Weak moments appear on a coarse mesh of k-points, but not on the finest.", "The ground state's Fermi level lies about 0.9 eV above a gap of about 2.7 eV, with 3 electrons between them for every 20 atoms.", "The crystal comes out as a metal with its U, which suits insulators: a U favours moments, and an order of charges or orbitals that would open a gap can be missed."]}}